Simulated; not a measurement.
{"series": "exchange with a surface group, as the strain changes (reaction: PH₃(g) + H* → PH₂* + H₂(g); crystal: Si; face: (001)-2×1; cover of the other sites: H; at a surface Si atom)", "what_changes": "the strain", "about": "These values are gathered from the members' own records, and the series may have further members that aren't given here. A pair of members is compared in the methods that have both. The methods disagree on it if two put it in opposite orders, each by more than any stated margin, and it's otherwise too close to tell if one is within that margin. Signs are counted likewise. A percentage is null where the mean size is within the margin. Agreement between methods doesn't show that they're right.", "quantities": [{"quantity": "the barrier from the lowest earlier minimum on the surface to the saddle, in eV", "methods_and_checks": ["Plane-wave PAW DFT on slabs in the DFT code, with no zero-point terms. A learned potential proposed the structures, r²SCAN+rVV10 converged them, and any other method is a single point on those. This sort of step hasn't been checked against measurements. Where 17 of our saddles' energies from the gas were set against experiments, mostly for small molecules on silicon and metals, r²SCAN+rVV10 was off by 0.38 eV on average (70% of their mean size), and too low in 16. On the same structures the error was 0.30 eV (55%) in rev-vdW-DF2, 0.28 eV (51%) in RPBE. RPBE has no dispersion term, so can put a state that dispersion binds, as it does a large adsorbed molecule, far too high. The methods' agreement is therefore also counted without it. A value “on a cluster” is a hybrid's on the slab, corrected to the named method on a cluster that is cut from it, and so isn't independent of that hybrid's."], "members": [{"member": "strained by −3.0% in its plane", "r²SCAN+rVV10": 2.08, "CCSD(T) on a cluster": 2.52, "HSE06-D3(BJ)": 2.12, "rev-vdW-DF2": 2.01, "RPBE": 2.11, "ωB97M-V": 2.55}, {"member": "strained by −1.5% in its plane", "r²SCAN+rVV10": 2.1, "CCSD(T) on a cluster": 2.55, "HSE06-D3(BJ)": 2.15, "rev-vdW-DF2": 2.03, "RPBE": 2.09, "ωB97M-V": 2.57}, {"member": "none", "r²SCAN+rVV10": 2.12, "CCSD(T) on a cluster": 2.57, "HSE06-D3(BJ)": 2.17, "rev-vdW-DF2": 2.04, "RPBE": 2.09, "ωB97M-V": 2.6}, {"member": "strained by +1.5% in its plane", "r²SCAN+rVV10": 2.14, "CCSD(T) on a cluster": 2.59, "HSE06-D3(BJ)": 2.19, "rev-vdW-DF2": 2.06, "RPBE": 2.08, "ωB97M-V": 2.62}, {"member": "strained by +3.0% in its plane", "r²SCAN+rVV10": 2.15, "CCSD(T) on a cluster": 2.6, "HSE06-D3(BJ)": 2.19, "rev-vdW-DF2": 2.07, "RPBE": 2.09, "ωB97M-V": 2.63}], "agreement": {"margin": 0.03, "all methods but CCSD(T) on a cluster and RPBE": {"on_each_member's_sign": {"agree": 5, "disagree": 0}, "on_each_pair's_order": {"agree": 3, "disagree": 0, "too_close_to_tell": 7}}, "all methods": {"on_each_member's_sign": {"agree": 5, "disagree": 0}, "on_each_pair's_order": {"agree": 0, "disagree": 0, "too_close_to_tell": 10}}, "HSE06-D3(BJ) against r²SCAN+rVV10": {"on_each_member's_sign": {"agree": 5, "disagree": 0}, "on_each_pair's_order": {"agree": 5, "disagree": 0, "too_close_to_tell": 5}, "mean_difference": 0.046, "mean_absolute_difference_as_percent_of_the_mean_size": 2.2, "mean_absolute_difference_in_changes_between_members_as_percent_of_their_mean_size": 16.7}, "rev-vdW-DF2 against r²SCAN+rVV10": {"on_each_member's_sign": {"agree": 5, "disagree": 0}, "on_each_pair's_order": {"agree": 3, "disagree": 0, "too_close_to_tell": 7}, "mean_difference": -0.076, "mean_absolute_difference_as_percent_of_the_mean_size": 3.6, "mean_absolute_difference_in_changes_between_members_as_percent_of_their_mean_size": 16.7}, "ωB97M-V against r²SCAN+rVV10": {"on_each_member's_sign": {"agree": 5, "disagree": 0}, "on_each_pair's_order": {"agree": 5, "disagree": 0, "too_close_to_tell": 5}, "mean_difference": 0.476, "mean_absolute_difference_as_percent_of_the_mean_size": 22.5, "mean_absolute_difference_in_changes_between_members_as_percent_of_their_mean_size": 16.7}, "CCSD(T) on a cluster against r²SCAN+rVV10": {"on_each_member's_sign": {"agree": 5, "disagree": 0}, "on_each_pair's_order": {"agree": 5, "disagree": 0, "too_close_to_tell": 5}, "mean_difference": 0.448, "mean_absolute_difference_as_percent_of_the_mean_size": 21.2, "mean_absolute_difference_in_changes_between_members_as_percent_of_their_mean_size": 11.1}, "RPBE against r²SCAN+rVV10": {"on_each_member's_sign": {"agree": 5, "disagree": 0}, "on_each_pair's_order": {"agree": 0, "disagree": 0, "too_close_to_tell": 10}, "mean_difference": -0.026, "mean_absolute_difference_as_percent_of_the_mean_size": 1.8, "mean_absolute_difference_in_changes_between_members_as_percent_of_their_mean_size": 127.8}}}, {"quantity": "the largest rise on the whole way from the reactants to the products, any desorption included, in eV", "methods_and_checks": ["Plane-wave PAW DFT on slabs in the DFT code, with no zero-point terms. A learned potential proposed the structures, r²SCAN+rVV10 converged them, and any other method is a single point on those. This sort of step hasn't been checked against measurements. Where 17 of our saddles' energies from the gas were set against experiments, mostly for small molecules on silicon and metals, r²SCAN+rVV10 was off by 0.38 eV on average (70% of their mean size), and too low in 16. On the same structures the error was 0.30 eV (55%) in rev-vdW-DF2, 0.28 eV (51%) in RPBE. RPBE has no dispersion term, so can put a state that dispersion binds, as it does a large adsorbed molecule, far too high. The methods' agreement is therefore also counted without it. A value “on a cluster” is a hybrid's on the slab, corrected to the named method on a cluster that is cut from it, and so isn't independent of that hybrid's."], "members": [{"member": "strained by −3.0% in its plane", "r²SCAN+rVV10": 2.08, "CCSD(T) on a cluster": 2.52, "HSE06-D3(BJ)": 2.12, "rev-vdW-DF2": 2.01, "RPBE": 2.33, "ωB97M-V": 2.55}, {"member": "strained by −1.5% in its plane", "r²SCAN+rVV10": 2.1, "CCSD(T) on a cluster": 2.55, "HSE06-D3(BJ)": 2.15, "rev-vdW-DF2": 2.03, "RPBE": 2.31, "ωB97M-V": 2.57}, {"member": "none", "r²SCAN+rVV10": 2.12, "CCSD(T) on a cluster": 2.57, "HSE06-D3(BJ)": 2.17, "rev-vdW-DF2": 2.04, "RPBE": 2.3, "ωB97M-V": 2.6}, {"member": "strained by +1.5% in its plane", "r²SCAN+rVV10": 2.14, "CCSD(T) on a cluster": 2.59, "HSE06-D3(BJ)": 2.19, "rev-vdW-DF2": 2.06, "RPBE": 2.29, "ωB97M-V": 2.62}, {"member": "strained by +3.0% in its plane", "r²SCAN+rVV10": 2.15, "CCSD(T) on a cluster": 2.6, "HSE06-D3(BJ)": 2.19, "rev-vdW-DF2": 2.07, "RPBE": 2.28, "ωB97M-V": 2.63}], "agreement": {"margin": 0.03, "all methods but CCSD(T) on a cluster and RPBE": {"on_each_member's_sign": {"agree": 5, "disagree": 0}, "on_each_pair's_order": {"agree": 3, "disagree": 0, "too_close_to_tell": 7}}, "all methods": {"on_each_member's_sign": {"agree": 5, "disagree": 0}, "on_each_pair's_order": {"agree": 0, "disagree": 2, "too_close_to_tell": 8}}, "HSE06-D3(BJ) against r²SCAN+rVV10": {"on_each_member's_sign": {"agree": 5, "disagree": 0}, "on_each_pair's_order": {"agree": 5, "disagree": 0, "too_close_to_tell": 5}, "mean_difference": 0.046, "mean_absolute_difference_as_percent_of_the_mean_size": 2.2, "mean_absolute_difference_in_changes_between_members_as_percent_of_their_mean_size": 16.7}, "rev-vdW-DF2 against r²SCAN+rVV10": {"on_each_member's_sign": {"agree": 5, "disagree": 0}, "on_each_pair's_order": {"agree": 3, "disagree": 0, "too_close_to_tell": 7}, "mean_difference": -0.076, "mean_absolute_difference_as_percent_of_the_mean_size": 3.6, "mean_absolute_difference_in_changes_between_members_as_percent_of_their_mean_size": 16.7}, "ωB97M-V against r²SCAN+rVV10": {"on_each_member's_sign": {"agree": 5, "disagree": 0}, "on_each_pair's_order": {"agree": 5, "disagree": 0, "too_close_to_tell": 5}, "mean_difference": 0.476, "mean_absolute_difference_as_percent_of_the_mean_size": 22.5, "mean_absolute_difference_in_changes_between_members_as_percent_of_their_mean_size": 16.7}, "CCSD(T) on a cluster against r²SCAN+rVV10": {"on_each_member's_sign": {"agree": 5, "disagree": 0}, "on_each_pair's_order": {"agree": 5, "disagree": 0, "too_close_to_tell": 5}, "mean_difference": 0.448, "mean_absolute_difference_as_percent_of_the_mean_size": 21.2, "mean_absolute_difference_in_changes_between_members_as_percent_of_their_mean_size": 11.1}, "RPBE against r²SCAN+rVV10": {"on_each_member's_sign": {"agree": 5, "disagree": 0}, "on_each_pair's_order": {"agree": 0, "disagree": 2, "too_close_to_tell": 8}, "mean_difference": 0.184, "mean_absolute_difference_as_percent_of_the_mean_size": 8.7, "mean_absolute_difference_in_changes_between_members_as_percent_of_their_mean_size": 166.7}}}, {"quantity": "the saddle's energy from the gas, in eV", "methods_and_checks": ["Plane-wave PAW DFT on slabs in the DFT code, with no zero-point terms. A learned potential proposed the structures, r²SCAN+rVV10 converged them, and any other method is a single point on those. This sort of step hasn't been checked against measurements. Where 17 of our saddles' energies from the gas were set against experiments, mostly for small molecules on silicon and metals, r²SCAN+rVV10 was off by 0.38 eV on average (70% of their mean size), and too low in 16. On the same structures the error was 0.30 eV (55%) in rev-vdW-DF2, 0.28 eV (51%) in RPBE. RPBE has no dispersion term, so can put a state that dispersion binds, as it does a large adsorbed molecule, far too high. The methods' agreement is therefore also counted without it. A value “on a cluster” is a hybrid's on the slab, corrected to the named method on a cluster that is cut from it, and so isn't independent of that hybrid's."], "members": [{"member": "strained by −3.0% in its plane", "r²SCAN+rVV10": 1.92, "CCSD(T) on a cluster": 2.29, "HSE06-D3(BJ)": 1.85, "rev-vdW-DF2": 1.85, "RPBE": 2.33, "ωB97M-V": 2.31}, {"member": "strained by −1.5% in its plane", "r²SCAN+rVV10": 1.92, "CCSD(T) on a cluster": 2.29, "HSE06-D3(BJ)": 1.86, "rev-vdW-DF2": 1.84, "RPBE": 2.31, "ωB97M-V": 2.31}, {"member": "none", "r²SCAN+rVV10": 1.92, "CCSD(T) on a cluster": 2.29, "HSE06-D3(BJ)": 1.86, "rev-vdW-DF2": 1.84, "RPBE": 2.3, "ωB97M-V": 2.31}, {"member": "strained by +1.5% in its plane", "r²SCAN+rVV10": 1.91, "CCSD(T) on a cluster": 2.29, "HSE06-D3(BJ)": 1.85, "rev-vdW-DF2": 1.83, "RPBE": 2.29, "ωB97M-V": 2.31}, {"member": "strained by +3.0% in its plane", "r²SCAN+rVV10": 1.91, "CCSD(T) on a cluster": 2.29, "HSE06-D3(BJ)": 1.84, "rev-vdW-DF2": 1.83, "RPBE": 2.28, "ωB97M-V": 2.3}], "agreement": {"margin": 0.03, "all methods but CCSD(T) on a cluster and RPBE": {"on_each_member's_sign": {"agree": 5, "disagree": 0}, "on_each_pair's_order": {"agree": 0, "disagree": 0, "too_close_to_tell": 10}}, "all methods": {"on_each_member's_sign": {"agree": 5, "disagree": 0}, "on_each_pair's_order": {"agree": 0, "disagree": 0, "too_close_to_tell": 10}}, "HSE06-D3(BJ) against r²SCAN+rVV10": {"on_each_member's_sign": {"agree": 5, "disagree": 0}, "on_each_pair's_order": {"agree": 0, "disagree": 0, "too_close_to_tell": 10}, "mean_difference": -0.064, "mean_absolute_difference_as_percent_of_the_mean_size": 3.3, "mean_absolute_difference_in_changes_between_members_as_percent_of_their_mean_size": null}, "rev-vdW-DF2 against r²SCAN+rVV10": {"on_each_member's_sign": {"agree": 5, "disagree": 0}, "on_each_pair's_order": {"agree": 0, "disagree": 0, "too_close_to_tell": 10}, "mean_difference": -0.078, "mean_absolute_difference_as_percent_of_the_mean_size": 4.1, "mean_absolute_difference_in_changes_between_members_as_percent_of_their_mean_size": null}, "ωB97M-V against r²SCAN+rVV10": {"on_each_member's_sign": {"agree": 5, "disagree": 0}, "on_each_pair's_order": {"agree": 0, "disagree": 0, "too_close_to_tell": 10}, "mean_difference": 0.392, "mean_absolute_difference_as_percent_of_the_mean_size": 20.5, "mean_absolute_difference_in_changes_between_members_as_percent_of_their_mean_size": null}, "CCSD(T) on a cluster against r²SCAN+rVV10": {"on_each_member's_sign": {"agree": 5, "disagree": 0}, "on_each_pair's_order": {"agree": 0, "disagree": 0, "too_close_to_tell": 10}, "mean_difference": 0.374, "mean_absolute_difference_as_percent_of_the_mean_size": 19.5, "mean_absolute_difference_in_changes_between_members_as_percent_of_their_mean_size": null}, "RPBE against r²SCAN+rVV10": {"on_each_member's_sign": {"agree": 5, "disagree": 0}, "on_each_pair's_order": {"agree": 0, "disagree": 0, "too_close_to_tell": 10}, "mean_difference": 0.386, "mean_absolute_difference_as_percent_of_the_mean_size": 20.1, "mean_absolute_difference_in_changes_between_members_as_percent_of_their_mean_size": null}}}, {"quantity": "the adsorption energy, in eV", "methods_and_checks": ["Plane-wave PAW DFT on slabs in the DFT code, with no zero-point terms. A learned potential proposed the structures, r²SCAN+rVV10 converged them, and any other method is a single point on those. This sort of step hasn't been checked against measurements. Where 17 of our saddles' energies from the gas were set against experiments, mostly for small molecules on silicon and metals, r²SCAN+rVV10 was off by 0.38 eV on average (70% of their mean size), and too low in 16. On the same structures the error was 0.30 eV (55%) in rev-vdW-DF2, 0.28 eV (51%) in RPBE. RPBE has no dispersion term, so can put a state that dispersion binds, as it does a large adsorbed molecule, far too high. The methods' agreement is therefore also counted without it. A value “on a cluster” is a hybrid's on the slab, corrected to the named method on a cluster that is cut from it, and so isn't independent of that hybrid's."], "members": [{"member": "strained by −3.0% in its plane", "r²SCAN+rVV10": -0.16, "CCSD(T) on a cluster": -0.23, "HSE06-D3(BJ)": -0.27, "rev-vdW-DF2": -0.17, "RPBE": 0.23, "ωB97M-V": -0.23}, {"member": "strained by −1.5% in its plane", "r²SCAN+rVV10": -0.18, "CCSD(T) on a cluster": -0.25, "HSE06-D3(BJ)": -0.29, "rev-vdW-DF2": -0.19, "RPBE": 0.22, "ωB97M-V": -0.26}, {"member": "none", "r²SCAN+rVV10": -0.2, "CCSD(T) on a cluster": -0.28, "HSE06-D3(BJ)": -0.31, "rev-vdW-DF2": -0.21, "RPBE": 0.21, "ωB97M-V": -0.29}, {"member": "strained by +1.5% in its plane", "r²SCAN+rVV10": -0.22, "CCSD(T) on a cluster": -0.3, "HSE06-D3(BJ)": -0.34, "rev-vdW-DF2": -0.23, "RPBE": 0.21, "ωB97M-V": -0.31}, {"member": "strained by +3.0% in its plane", "r²SCAN+rVV10": -0.24, "CCSD(T) on a cluster": -0.32, "HSE06-D3(BJ)": -0.35, "rev-vdW-DF2": -0.25, "RPBE": 0.19, "ωB97M-V": -0.33}], "agreement": {"margin": 0.03, "all methods but CCSD(T) on a cluster and RPBE": {"on_each_member's_sign": {"agree": 5, "disagree": 0}, "on_each_pair's_order": {"agree": 6, "disagree": 0, "too_close_to_tell": 4}}, "all methods": {"on_each_member's_sign": {"agree": 0, "disagree": 5}, "on_each_pair's_order": {"agree": 1, "disagree": 0, "too_close_to_tell": 9}}, "HSE06-D3(BJ) against r²SCAN+rVV10": {"on_each_member's_sign": {"agree": 5, "disagree": 0}, "on_each_pair's_order": {"agree": 6, "disagree": 0, "too_close_to_tell": 4}, "mean_difference": -0.112, "mean_absolute_difference_as_percent_of_the_mean_size": 56.0, "mean_absolute_difference_in_changes_between_members_as_percent_of_their_mean_size": 10.0}, "rev-vdW-DF2 against r²SCAN+rVV10": {"on_each_member's_sign": {"agree": 5, "disagree": 0}, "on_each_pair's_order": {"agree": 6, "disagree": 0, "too_close_to_tell": 4}, "mean_difference": -0.01, "mean_absolute_difference_as_percent_of_the_mean_size": 5.0, "mean_absolute_difference_in_changes_between_members_as_percent_of_their_mean_size": 0.0}, "ωB97M-V against r²SCAN+rVV10": {"on_each_member's_sign": {"agree": 5, "disagree": 0}, "on_each_pair's_order": {"agree": 6, "disagree": 0, "too_close_to_tell": 4}, "mean_difference": -0.084, "mean_absolute_difference_as_percent_of_the_mean_size": 42.0, "mean_absolute_difference_in_changes_between_members_as_percent_of_their_mean_size": 25.0}, "CCSD(T) on a cluster against r²SCAN+rVV10": {"on_each_member's_sign": {"agree": 5, "disagree": 0}, "on_each_pair's_order": {"agree": 6, "disagree": 0, "too_close_to_tell": 4}, "mean_difference": -0.076, "mean_absolute_difference_as_percent_of_the_mean_size": 38.0, "mean_absolute_difference_in_changes_between_members_as_percent_of_their_mean_size": 15.0}, "RPBE against r²SCAN+rVV10": {"on_each_member's_sign": {"agree": 0, "disagree": 5}, "on_each_pair's_order": {"agree": 1, "disagree": 0, "too_close_to_tell": 9}, "mean_difference": 0.412, "mean_absolute_difference_as_percent_of_the_mean_size": 206.0, "mean_absolute_difference_in_changes_between_members_as_percent_of_their_mean_size": 55.0}}}, {"quantity": "the reaction energy, in eV", "methods_and_checks": ["Plane-wave PAW DFT on slabs in the DFT code, with no zero-point terms. A learned potential proposed the structures, r²SCAN+rVV10 converged them, and any other method is a single point on those. This sort of step hasn't been checked against measurements. Where 17 of our saddles' energies from the gas were set against experiments, mostly for small molecules on silicon and metals, r²SCAN+rVV10 was off by 0.38 eV on average (70% of their mean size), and too low in 16. On the same structures the error was 0.30 eV (55%) in rev-vdW-DF2, 0.28 eV (51%) in RPBE. RPBE has no dispersion term, so can put a state that dispersion binds, as it does a large adsorbed molecule, far too high. The methods' agreement is therefore also counted without it. A value “on a cluster” is a hybrid's on the slab, corrected to the named method on a cluster that is cut from it, and so isn't independent of that hybrid's."], "members": [{"member": "strained by −3.0% in its plane", "r²SCAN+rVV10": -0.28, "CCSD(T) on a cluster": -0.24, "HSE06-D3(BJ)": -0.36, "rev-vdW-DF2": -0.31, "RPBE": -0.05, "ωB97M-V": -0.21}, {"member": "strained by −1.5% in its plane", "r²SCAN+rVV10": -0.27, "CCSD(T) on a cluster": -0.24, "HSE06-D3(BJ)": -0.36, "rev-vdW-DF2": -0.31, "RPBE": -0.05, "ωB97M-V": -0.21}, {"member": "none", "r²SCAN+rVV10": -0.27, "CCSD(T) on a cluster": -0.24, "HSE06-D3(BJ)": -0.35, "rev-vdW-DF2": -0.31, "RPBE": -0.05, "ωB97M-V": -0.21}, {"member": "strained by +1.5% in its plane", "r²SCAN+rVV10": -0.27, "CCSD(T) on a cluster": -0.23, "HSE06-D3(BJ)": -0.35, "rev-vdW-DF2": -0.3, "RPBE": -0.06, "ωB97M-V": -0.2}, {"member": "strained by +3.0% in its plane", "r²SCAN+rVV10": -0.27, "CCSD(T) on a cluster": -0.23, "HSE06-D3(BJ)": -0.34, "rev-vdW-DF2": -0.3, "RPBE": -0.06, "ωB97M-V": -0.2}], "agreement": {"margin": 0.03, "all methods but CCSD(T) on a cluster and RPBE": {"on_each_member's_sign": {"agree": 5, "disagree": 0}, "on_each_pair's_order": {"agree": 0, "disagree": 0, "too_close_to_tell": 10}}, "all methods": {"on_each_member's_sign": {"agree": 5, "disagree": 0}, "on_each_pair's_order": {"agree": 0, "disagree": 0, "too_close_to_tell": 10}}, "HSE06-D3(BJ) against r²SCAN+rVV10": {"on_each_member's_sign": {"agree": 5, "disagree": 0}, "on_each_pair's_order": {"agree": 0, "disagree": 0, "too_close_to_tell": 10}, "mean_difference": -0.08, "mean_absolute_difference_as_percent_of_the_mean_size": 29.4, "mean_absolute_difference_in_changes_between_members_as_percent_of_their_mean_size": null}, "rev-vdW-DF2 against r²SCAN+rVV10": {"on_each_member's_sign": {"agree": 5, "disagree": 0}, "on_each_pair's_order": {"agree": 0, "disagree": 0, "too_close_to_tell": 10}, "mean_difference": -0.034, "mean_absolute_difference_as_percent_of_the_mean_size": 12.5, "mean_absolute_difference_in_changes_between_members_as_percent_of_their_mean_size": null}, "ωB97M-V against r²SCAN+rVV10": {"on_each_member's_sign": {"agree": 5, "disagree": 0}, "on_each_pair's_order": {"agree": 0, "disagree": 0, "too_close_to_tell": 10}, "mean_difference": 0.066, "mean_absolute_difference_as_percent_of_the_mean_size": 24.3, "mean_absolute_difference_in_changes_between_members_as_percent_of_their_mean_size": null}, "CCSD(T) on a cluster against r²SCAN+rVV10": {"on_each_member's_sign": {"agree": 5, "disagree": 0}, "on_each_pair's_order": {"agree": 0, "disagree": 0, "too_close_to_tell": 10}, "mean_difference": 0.036, "mean_absolute_difference_as_percent_of_the_mean_size": 13.2, "mean_absolute_difference_in_changes_between_members_as_percent_of_their_mean_size": null}, "RPBE against r²SCAN+rVV10": {"on_each_member's_sign": {"agree": 5, "disagree": 0}, "on_each_pair's_order": {"agree": 0, "disagree": 0, "too_close_to_tell": 10}, "mean_difference": 0.218, "mean_absolute_difference_as_percent_of_the_mean_size": 80.1, "mean_absolute_difference_in_changes_between_members_as_percent_of_their_mean_size": null}}}]}